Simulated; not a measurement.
{"formula": "Co2Pd3", "space_group": "R-3m", "property": "optical response and colour of a metal", "method": {"name": "r²SCAN", "program": "dft", "known_error": "In our tests on 21 metals, its reflectance near 633 nm missed the measured one by 4 percentage points in the median, but by 19 to 28 in copper, TiN and AuAl₂, and in an earlier test by 38 in VN."}, "notes": ["The spectrum is that of independent particles, without local fields or spin–orbit coupling. The free electrons' damping isn't calculated, but taken as 0.1 eV. The transitions between bands are smeared by 0.1 eV, and their lifetimes, which would smooth peaks and dips, are left out.", "A reflectance is a flat surface's at normal incidence, and the colour is that of its mirror reflection in daylight. They and ε are means over polarisations. The film is free-standing and has that mean ε, and the sunlight is AM1.5G. The sphere is far smaller than the wavelength, and a value for a range is a mean over photon energy.", "These are the figures of the magnetic order that is given, and can change much with that order. The plasma energy and colour can be far off if the moments are false.", "The lowest plasmon is taken as the first energy at which ε₁ rises through zero with an ε₂ under 2, or under 5 if that zero is sharp. The strongest peak of energy loss can lie far higher. Over 8 eV ε₁ often grazes zero, so the plasmon can be many eV wide, and another zero could have counted. Its energy hasn't been tested against measurement.", "The remaining notes are on the crystal's structure and ground state.", "r²SCAN puts the magnetic metals Cr, Fe and Co too low in energy beside many of their compounds, so one that has been made can seem unstable, most of all where that element is among its competing phases.", "r²SCAN can give a metal moments that are too large, or that the real one lacks, and can choose the wrong order."], "values": {"unscreened_plasma_energy_of_free_electrons_eV": 6.18, "least_unscreened_plasma_energy_over_polarisations_eV": 5.11, "polarisation_of_plasmon_and_onset": "across c", "lowest_plasmon_eV": 8.25, "interband_onset_eV": null, "reflectance_percent": {"450 nm": 63, "550 nm": 70, "633 nm": 73, "650 nm": 73}, "permittivity_at_633_nm": {"ε1": -18, "ε2": 21}, "interband_ε2": {"0.5 eV": 87, "0.75 eV": 71, "1 eV": 54, "1.25 eV": 40, "1.5 eV": 31, "2 eV": 20, "3 eV": 12, "5 eV": 4.8}, "plasmonic_quality_−ε1/ε2_at_633_nm": 0.84, "colour_CIELAB": {"L*": 87, "a*": 1, "b*": 5, "C*": 5}, "sunlight_absorbed_by_an_opaque_piece_percent": 26, "daylight_through_a_10_nm_film_percent": 22, "width_of_hyperbolic_range_eV": 0.0, "absorption_of_a_small_sphere_in_water_um2_per_um3": {"400 to 700 nm": 14, "700 to 1350 nm": 2.8}, "mean_interband_ε2_from_800_to_2500_nm": 54}, "structure": {"cell": {"a": 2.692, "c": 32.246}, "sites": [["Co", "6c", 0, 0, 0.1959], ["Pd", "3a", 0, 0, 0], ["Pd", "6c", 0, 0, 0.406]], "relaxed_in": "r²SCAN", "starting_structure": "a calculated one from the Alexandria database"}, "ground_state": {"method": "r²SCAN", "program": "dft", "energy_above_hull_meV_per_atom": 74, "magnetic_order": "ferromagnetic"}, "notes_on_the_results": {"notes": ["The free electrons' plasma energy is 6.18 eV (6.6 across c and 5.1 along c). The plasmon is given for light polarised across c, where the crystal conducts best. With the transitions between bands, the lowest plasmon lies at 8.25 eV, where that polarisation's ε₁ rises through zero and ε₂, with the free electrons' part, is 2.0.", "For light polarised across c, the ε₂ of the transitions between bands is already over 1 at 0.3 eV, the lowest energy that is looked at, so no onset is given. A clear window, in which it stays under 1 just above the plasmon, is looked for only where the plasmon lies under 5 eV.", "The absorption of a small sphere of it in water has no strong, clear peak between 0.5 and 5 eV, but rises to 108 μm² per μm³ by 5 eV. The sphere's plasmon needs ε₁ near −3.5 and a small ε₂."]}, "run_times": {"this_property": ["r²SCAN single point with independent-particle optics (5 atoms, 1,568 k-points, 47 empty bands, spin-polarised): 20 min on 4 vCPUs (AMD EPYC)."]}}